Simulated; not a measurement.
{"formula": "KNa2ThF8", "space_group": "I-4m2", "property": "band gap", "method": {"name": "HSE06, without phonons or spin–orbit coupling", "program": "dft", "known_error": "In our tests HSE06 and r²SCAN disagreed on which magnets are half-metals, as on Co₂MnSi and Co₂FeSi, and we have no test of one spin's gap against measurement."}, "notes": ["HSE06 exaggerates a metal's splitting of the spins, and can make a half-metal of one that really has no such gap, or no moments.", "The calculation keeps the crystal's symmetry, so it could miss a gap that needs orbitals or charges to order, or atoms to pair.", "The remaining notes are on the crystal's structure and ground state.", "r²SCAN can give a metal moments that are too large, or that the real one lacks, and can choose the wrong order."], "caution": "The crystal's structure or ground state is in some doubt; see the notes after the results.", "structure": {"cell": {"a": 5.587, "c": 11.79}, "sites": [["K", "2a", 0, 0, 0], ["Na", "2b", 0, 0, 0.5], ["Na", "2c", 0, 0.5, 0.25], ["Th", "2d", 0, 0.5, 0.75], ["F", "16j", 0.2309, 0.2499, 0.6359]], "relaxed_in": "r²SCAN", "starting_structure": "a calculated one from the Alexandria database"}, "values": {"band_gap_eV": 0.0, "gap_of_one_spin_eV": 9.39, "sizes_of_the_largest_moments_within_atomic_spheres_μB": {"F": 0.13}}, "ground_state": {"method": "r²SCAN", "program": "dft", "energy_above_hull_meV_per_atom": 91, "band_gap_eV": 0.0, "band_gap_with_spin_orbit_eV": 0.0, "magnetic_order": "ferromagnetic", "kind_of_order_is_decided_in_this_method": false}, "notes_on_the_results": {"notes": ["It is a half-metal in HSE06: the majority spin has a gap of 9.39 eV, with the Fermi level about 0.8 eV above the gap's lower edge.", "In r²SCAN it is a half-metal too.", "The remaining notes are on the crystal's structure and ground state.", "The magnetic order is undecided, since a rougher run with opposed spins, which are slight within the atomic spheres, ended near or below parallel spins and wasn't followed up.", "The ground state's Fermi level lies about 0.3 eV below a gap of about 7.5 eV, with 1 hole between them for every 12 atoms. The crystal's carriers and moments are those of holes in its anions' p bands. A functional without exact exchange spreads such holes too far, and so can a hybrid on the same symmetric structure. A real crystal would probably trap them, on single anions or in bonds between two, and not be a magnetic metal.", "Spin–orbit coupling takes the ground state's density of states at the Fermi level from 0.62 to 0.99 per eV per atom. So large a change may come from a sharp peak, and is then unreliable."]}, "run_times": {"this_property": ["HSE06 single point with band energies (12 atoms, 75 k-points, bands at 6 k-points, spin-polarised): 96 s on 16 vCPUs (Intel Xeon)."]}}